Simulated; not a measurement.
{"formula": "Li3Ba2TaN4", "space_group": "C2/c", "property": "electronic permittivity and Born charges", "method": {"name": "HSE06 perturbation theory, with the ions held, on the structure from r²SCAN", "program": "dft", "known_error": "In our tests of HSE06 on 19 crystals without moments, the electronic permittivity was typically 2% from the measured one, and at worst 35% too low."}, "notes": ["The indices and the reflectance, at normal incidence, hold well below the gap and above the vibrations, and the polarisability is by Clausius and Mossotti's relation. A single permittivity is a mean over directions, and the single index and the reflectance follow from the mean electronic permittivity. The principal indices are listed lowest first, and the birefringence is their spread.", "Tensors have x along a and y in the plane of a and b, and a Born tensor is that of the atom at its site's listed position, with a row for each direction of the field. An element's sites are numbered in the structure's order.", "The structure's stability wasn't tested in HSE06.", "The values leave out spin–orbit coupling.", "The remaining notes are on the crystal's structure and ground state.", "The gap in r²SCAN is typically 20 to 30% too narrow, by our tests."], "values": {"electronic_permittivity": 5.09, "refractive_index": 2.26, "principal_refractive_indices": [2.24, 2.25, 2.279], "birefringence": 0.038, "reflectance_below_the_gap": 0.149, "electronic_polarisability_Å3_per_formula_unit": 21.2, "electronic_permittivity_tensor": [[5.05, 0, -0.02], [0, 5.19, 0], [-0.02, 0, 5.03]], "born_charges_e": [{"site": "Li1", "mean": 0.86, "tensor": [[0.61, 0, -0.1], [0, 1.44, 0], [-0.13, 0, 0.52]]}, {"site": "Li2", "mean": 1.12, "tensor": [[1.1, -0.07, 0.04], [-0.1, 1.11, -0.19], [0.05, -0.17, 1.14]]}, {"site": "Ba", "mean": 2.56, "tensor": [[2.54, -0.03, 0.15], [-0.05, 2.45, -0.11], [0.11, -0.23, 2.68]]}, {"site": "Ta", "mean": 2.66, "tensor": [[2.69, 0, -0.23], [0, 2.8, 0], [-0.27, 0, 2.5]]}, {"site": "N1", "mean": -2.76, "tensor": [[-2.88, 1.09, 0.44], [0.98, -3.0, -0.53], [0.45, -0.71, -2.4]]}, {"site": "N2", "mean": -2.68, "tensor": [[-2.41, 0.42, -0.46], [0.56, -2.68, 0.84], [-0.42, 0.58, -2.93]]}]}, "structure": {"cell": {"a": 11.253, "b": 5.655, "c": 11.063, "beta": 118.79}, "sites": [["Li", "4e", 0, 0.1142, 0.25], ["Li", "8f", 0.1788, 0.2103, 0.5451], ["Ba", "8f", 0.1514, 0.2794, 0.1107], ["Ta", "4e", 0, 0.6345, 0.25], ["N", "8f", 0.078, 0.1631, 0.6629], ["N", "8f", 0.1373, 0.4276, 0.387]], "relaxed_in": "r²SCAN", "starting_structure": "a calculated one from the Materials Project"}, "ground_state": {"method": "r²SCAN", "program": "dft", "energy_above_hull_meV_per_atom": 0, "magnetic_order": "none"}, "run_times": {"this_property": ["HSE06 single point (20 atoms, 15 k-points): 13 s on 16 vCPUs (AMD EPYC).", "HSE06 DFPT permittivity and Born charges with their ground state (20 atoms, 15 k-points, further k-points of its own for the field's response): 63 s on 16 vCPUs (AMD EPYC).", "Together these used 20 vCPU-minutes."]}}